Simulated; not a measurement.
{"formula": "BaPt2S3", "space_group": "P4_12_12", "property": "Raman spectrum", "method": {"name": "harmonic modes at Γ, from force constants, Born charges and Raman tensors by perturbation theory in r²SCAN, with Placzek's formula for a powder's areas at 532 nm and 300 K, off resonance", "program": "The DFT code, with our own scripts for the modes, their symmetries and their areas", "known_error": "In our tests on 40 insulators, half of 110 measured Raman lines were met within 1.4%, and nine in ten within 7%; the line of largest area was the one that is measured strongest in 8 of 10 crystals (whose spectra we took from memory), and no efficiency was set against a measured one."}, "notes": ["Strongest means of largest area. Widths aren't calculated, and a narrow line may stand taller.", "Only a few kinds of bond are examined in naming a mode's motion, so it may also stretch others.", "Polar modes are given at their transverse frequencies, with only the Raman area that is scattered within about 15 cm⁻¹ of those. Their longitudinal and oblique waves scatter at other frequencies, and are left out of the lines, the total and the shares.", "The values leave out spin–orbit coupling.", "The remaining notes are on the crystal's structure and ground state.", "The gap in r²SCAN is typically 20 to 30% too narrow, by our tests."], "caution": "Some of these results are doubtful; see the notes after them.", "structure": {"cell": {"a": 6.815, "c": 12.387}, "sites": [["Ba", "4a", 0.1768, 0.1768, 0], ["Pt", "8b", 0.0062, 0.25, 0.3749], ["S", "4a", 0.7444, 0.7444, 0], ["S", "8b", 0.165, 0.256, 0.7461]], "relaxed_in": "r²SCAN", "starting_structure": "a measured one from the Crystallography Open Database"}, "values": {"lines_allowed_by_symmetry": 43, "strongest_line_cm-1": 96, "strongest_line_percent_of_area": 26, "strongest_line_efficiency_1e-9_per_cm_per_sr": 620, "total_efficiency_1e-9_per_cm_per_sr": 2400, "lines": [{"frequency_cm-1": 28, "symmetry": "B1", "area_percent_of_strongest": null, "kinetic_energy_and_motion": "Ba 87%"}, {"frequency_cm-1": 32, "symmetry": "B1", "area_percent_of_strongest": null, "kinetic_energy_and_motion": "Pt 78%, S 22%"}, {"frequency_cm-1": 36, "symmetry": "A1", "area_percent_of_strongest": null, "kinetic_energy_and_motion": "Pt 59%, Ba 21%, S 20%"}, {"frequency_cm-1": 43, "symmetry": "E", "area_percent_of_strongest": null, "kinetic_energy_and_motion": "Ba 79%"}, {"frequency_cm-1": 46, "symmetry": "A1", "area_percent_of_strongest": null, "kinetic_energy_and_motion": "Ba 62%, Pt 20%, S 18%"}, {"frequency_cm-1": 53, "symmetry": "E", "area_percent_of_strongest": 4, "kinetic_energy_and_motion": "Ba 70%, S 20%"}, {"frequency_cm-1": 60, "symmetry": "B2", "area_percent_of_strongest": "<1", "kinetic_energy_and_motion": "Ba 79%, Pt 15%"}, {"frequency_cm-1": 71, "symmetry": "B1", "area_percent_of_strongest": 1, "kinetic_energy_and_motion": "Pt 95%"}, {"frequency_cm-1": 73, "symmetry": "E", "area_percent_of_strongest": 11, "kinetic_energy_and_motion": "Pt 54%, Ba 36%"}, {"frequency_cm-1": 80, "symmetry": "E", "area_percent_of_strongest": 10, "kinetic_energy_and_motion": "Pt 49%, Ba 37%"}, {"frequency_cm-1": 83, "symmetry": "B2", "area_percent_of_strongest": 3, "kinetic_energy_and_motion": "Pt 73%, Ba 19%"}, {"frequency_cm-1": 88, "symmetry": "B1", "area_percent_of_strongest": 2, "kinetic_energy_and_motion": "Ba 75%, S 20%"}, {"frequency_cm-1": 92, "symmetry": "E", "area_percent_of_strongest": 3, "kinetic_energy_and_motion": "Pt 93%"}, {"frequency_cm-1": 96, "symmetry": "A1", "area_percent_of_strongest": 100, "kinetic_energy_and_motion": "S 76%"}, {"frequency_cm-1": 98, "symmetry": "E", "area_percent_of_strongest": 3, "kinetic_energy_and_motion": "Pt 69%, S 19%"}, {"frequency_cm-1": 99, "symmetry": "B1", "area_percent_of_strongest": "<1", "kinetic_energy_and_motion": "S 66%, Ba 34%"}, {"frequency_cm-1": 107, "symmetry": "E", "area_percent_of_strongest": 8, "kinetic_energy_and_motion": "S 58%, Ba 38%"}, {"frequency_cm-1": 115, "symmetry": "A1", "area_percent_of_strongest": 13, "kinetic_energy_and_motion": "Pt 88%"}, {"frequency_cm-1": 116, "symmetry": "B2", "area_percent_of_strongest": "<1", "kinetic_energy_and_motion": "Pt 87%"}, {"frequency_cm-1": 120, "symmetry": "B1", "area_percent_of_strongest": "<1", "kinetic_energy_and_motion": "Pt 87%"}, {"frequency_cm-1": 125, "symmetry": "A1", "area_percent_of_strongest": 2, "kinetic_energy_and_motion": "Pt 90%"}, {"frequency_cm-1": 136, "symmetry": "E", "area_percent_of_strongest": "<1", "kinetic_energy_and_motion": "Pt 89%"}, {"frequency_cm-1": 168, "symmetry": "B2", "area_percent_of_strongest": "<1", "kinetic_energy_and_motion": "S 76%, Pt 23%"}, {"frequency_cm-1": 169, "symmetry": "E", "area_percent_of_strongest": "<1", "kinetic_energy_and_motion": "S 66%, Pt 33%"}, {"frequency_cm-1": 188, "symmetry": "E", "area_percent_of_strongest": "<1", "kinetic_energy_and_motion": "Pt 75%, S 25%"}, {"frequency_cm-1": 190, "symmetry": "B2", "area_percent_of_strongest": "<1", "kinetic_energy_and_motion": "Pt 83%, S 16%"}, {"frequency_cm-1": 317, "symmetry": "E", "area_percent_of_strongest": 66, "kinetic_energy_and_motion": "S 97%; stretches Pt–S"}, {"frequency_cm-1": 320, "symmetry": "B2", "area_percent_of_strongest": 3, "kinetic_energy_and_motion": "S 86%; stretches Pt–S"}, {"frequency_cm-1": 322, "symmetry": "E", "area_percent_of_strongest": 16, "kinetic_energy_and_motion": "S 87%; stretches Pt–S"}, {"frequency_cm-1": 328, "symmetry": "B2", "area_percent_of_strongest": 13, "kinetic_energy_and_motion": "S 97%; stretches Pt–S"}, {"frequency_cm-1": 328, "symmetry": "A1", "area_percent_of_strongest": 22, "kinetic_energy_and_motion": "S 88%; stretches Pt–S"}, {"frequency_cm-1": 329, "symmetry": "B1", "area_percent_of_strongest": "<1", "kinetic_energy_and_motion": "S 83%, Pt 17%; stretches Pt–S"}, {"frequency_cm-1": 331, "symmetry": "E", "area_percent_of_strongest": "<1", "kinetic_energy_and_motion": "S 83%, Pt 17%; stretches Pt–S"}, {"frequency_cm-1": 334, "symmetry": "B1", "area_percent_of_strongest": "<1", "kinetic_energy_and_motion": "S 99%; stretches Pt–S"}, {"frequency_cm-1": 341, "symmetry": "E", "area_percent_of_strongest": 4, "kinetic_energy_and_motion": "S 97%; stretches Pt–S"}, {"frequency_cm-1": 344, "symmetry": "A1", "area_percent_of_strongest": 74, "kinetic_energy_and_motion": "S 94%; stretches Pt–S"}, {"frequency_cm-1": 355, "symmetry": "B1", "area_percent_of_strongest": "<1", "kinetic_energy_and_motion": "S 83%, Pt 17%; stretches Pt–S"}, {"frequency_cm-1": 358, "symmetry": "A1", "area_percent_of_strongest": 19, "kinetic_energy_and_motion": "S 85%, Pt 15%; stretches Pt–S"}, {"frequency_cm-1": 371, "symmetry": "E", "area_percent_of_strongest": "<1", "kinetic_energy_and_motion": "S 100%; stretches Pt–S"}, {"frequency_cm-1": 410, "symmetry": "E", "area_percent_of_strongest": "<1", "kinetic_energy_and_motion": "S 89%; stretches Pt–S"}, {"frequency_cm-1": 412, "symmetry": "B2", "area_percent_of_strongest": "<1", "kinetic_energy_and_motion": "S 99%; stretches Pt–S"}, {"frequency_cm-1": 427, "symmetry": "E", "area_percent_of_strongest": 2, "kinetic_energy_and_motion": "S 97%; stretches Pt–S"}, {"frequency_cm-1": 445, "symmetry": "B1", "area_percent_of_strongest": "<1", "kinetic_energy_and_motion": "S 100%; stretches Pt–S"}], "optical_modes_by_where_symmetry_allows_them": {"Raman": "8A1 + 10B1 + 8B2", "infrared": "9A2", "Raman and infrared": "17E"}, "mean_electronic_permittivity": 7.66}, "ground_state": {"method": "r²SCAN", "program": "dft", "energy_above_hull_meV_per_atom": 0, "magnetic_order": "none"}, "notes_on_the_results": {"notes": ["Its lines under 50 cm⁻¹ aren't counted among the strongest, in the shares or in the efficiencies. They lie close to the laser's own line, and their areas go nearly as the inverse square of an unsure frequency. As calculated, and in percent of the strongest line above 50 cm⁻¹, those areas are 15 at 28, 20 at 32, 15 at 36, 4 at 43 and 76 at 46 cm⁻¹.", "The line at 344 cm⁻¹ is 74% as strong as the strongest, so the calculation's error could make them change places.", "In the vibration at 96 cm⁻¹, with the largest move of an atom taken as 0.1 Å, the first-order changes of length include −0.11 to +0.12 Å for Ba–S (3.19 to 3.52 Å long, and changing most at 3.36).", "For the three strongest lines above 50 cm⁻¹, the sites with at least 15% of the kinetic energy are: S2 (76%) in the A1 line at 96 cm⁻¹; S2 (92%) in the A1 line at 344 cm⁻¹; S2 (77%) and S1 (20%) in the E line at 317 cm⁻¹. An element's sites are numbered in the structure's order.", "With a least direct gap of only 1.54 eV in r²SCAN, the Raman strengths are rough, and in our test a gap of 1.2 eV gave ZnO the wrong strongest line. They grow fast as a gap narrows, so any error in the gap shows in them, and a laser of 2.33 eV that is near the real gap, or above it, gives other strengths, by resonance.", "A separate calculation of its harmonic spectrum, by frozen waves, found no imaginary mode at its own wavevectors."]}, "run_times": {"this_property": ["r²SCAN DFPT Γ-point phonons, permittivity and Born charges with their ground state (24 atoms, 36 k-points, further k-points of its own for the field's response): 3.7 min on 16 vCPUs (AMD EPYC).", "r²SCAN DFPT Raman tensors and χ⁽²⁾ with their ground state (24 atoms, 32 k-points, further k-points of its own for the field's response): 3.5 min on 16 vCPUs (AMD EPYC).", "Together these used 1.9 vCPU-hours."]}}